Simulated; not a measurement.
{"formula": "Cs2CrPu3O12", "space_group": "R-3m", "property": "effective masses", "method": {"name": "r²SCAN without spin–orbit coupling or phonons, as the bare bands' conductivity masses, averaged over each edge's carriers at 300 K", "program": "The DFT code and BoltzTraP2 26.3.1"}, "notes": ["A carrier's mass is the harmonic mean over directions.", "The distance to the next band is the least at one k-point, among the states within 0.1 eV of the edge.", "The masses are averaged over magnetic domains.", "A density-of-states mass is that of one band with both spins which would hold as many carriers.", "The moments are held in their order, which a real crystal may have lost at 300 K. Another order, even of nearly the same energy, can halve or double a heavy mass.", "In reality an actinide's 5f bands are much changed by spin–orbit coupling and by correlation, which are left out, so the figures for any edge that is made of them are only a rough guide.", "Coordinates of k are in the reciprocal axes of the conventional cell.", "The remaining notes are on the crystal's structure and ground state.", "A partly filled 5f shell has several states in r²SCAN, and a calculation can end in one that is up to 0.1 eV per atom above the lowest, with another gap and another ranking of the magnetic orders.", "r²SCAN puts the filled 5f levels of plutonium too high and the empty ones too low, so the real gap may be much wider than r²SCAN's, as it was by 1.5 to 2 eV in our tests of three dioxides.", "r²SCAN can choose the wrong magnetic order, or give one to a crystal that really has none."], "caution": "Some of these results are doubtful; see the notes after them.", "values": {"electron_mass_mₑ": 3.6, "electron_masses_by_direction_mₑ": {"in the ab plane": 3.4, "along c": 4.0}, "electron_density_of_states_mass_mₑ": 2.4, "effective_density_of_conduction_states_at_300_K_per_cm3": 9.1e+19, "conduction_bottom_at": "zone-boundary point k = (0, 0, 1.5)", "distance_to_the_next_conduction_band_of_its_spin_eV": 0.06, "distance_to_the_conduction_bottom_of_the_other_spin_eV": 0.68, "hole_mass_mₑ": 3.7, "hole_masses_by_direction_mₑ": {"in the ab plane": 6.2, "along c": 2.0}, "hole_density_of_states_mass_mₑ": 3.0, "effective_density_of_valence_states_at_300_K_per_cm3": 1.3e+20, "valence_top_at": "Γ", "distance_to_the_next_valence_band_of_its_spin_eV": 0.05, "distance_to_the_valence_top_of_the_other_spin_eV": 0.82}, "structure": {"cell": {"a": 7.811, "c": 17.342}, "sites": [["Cs", "6c", 0, 0, 0.3725], ["Cr", "3a", 0, 0, 0], ["Pu", "9d", 0.5, 0, 0.5], ["O", "18h", 0.1191, 0.8809, 0.9379], ["O", "18h", 0.127, 0.873, 0.1965]], "relaxed_in": "r²SCAN", "starting_structure": "a calculated one from the Alexandria database"}, "ground_state": {"method": "r²SCAN", "program": "dft", "energy_above_hull_meV_per_atom": 134, "magnetic_order": "ferromagnetic"}, "notes_on_the_results": {"notes": ["HSE06 puts the conduction bottom at Γ, so the electrons' masses may differ from these.", "The gap of these bands, 0.55 eV, is well under HSE06's, 1.90, so their edges may be other states than the real ones, or have other shapes.", "The real crystal may be a metal, without these band edges.", "The remaining notes are on the crystal's structure and ground state.", "The ground state's moments on plutonium are the spins alone, without the orbital moments that spin–orbit coupling brings. The real moments on plutonium, and their order, may be quite different, or they may vanish.", "A distortion to a lower symmetry strains the crystal by up to 0.9% and shifts atoms by up to 0.08 Å, which is averaged out in the structure that is given."], "on_the_method": {"known_error": "We have no test on magnets or on bands as narrow as its electrons' and holes', whose masses depend strongly on the functional, and whose real carriers often hop as small polarons."}}, "run_times": {"this_property": ["r²SCAN single point with band energies, 5 runs (18 atoms, 5×5×5 k-mesh, spin-polarised): from 48 s (bands at 42 k-points) to 5.4 min (bands at 320 k-points) on 16 vCPUs, summing to 10 min.", "BoltzTraP2, band interpolation and Boltzmann transport (18 atoms, 10 bands, 345 irreducible k-points): 7 s on 4 vCPUs (Intel Xeon).", "Together these used 2.7 vCPU-hours."]}}